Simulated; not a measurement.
{"formula": "LiH", "space_group": "Fm-3m", "property": "the electronic and static permittivities, Born charges and optical vibrations at Γ", "method": {"name": "the dielectric response, starting from the crystal as relaxed in r²SCAN+D3", "program": "our DFT code", "run_in": "r²SCAN+D3", "as_run": ["Our DFT code calculated the response to a field and the vibrations at Γ by perturbation theory in r²SCAN+D3, for the relaxed crystal. The k-mesh may be coarse for the vibrations. It wasn't refined further, since a small error in their forces would change the static permittivity by under 4%."], "by_quantity": ["birefringence: r²SCAN+D3, of the electrons alone, at long wavelengths; in size", "refractive index: r²SCAN+D3, of the electrons alone, at long wavelengths"], "in_general": "Perturbation theory gives the electronic permittivity and, except in most magnets, the Born charges. Where it can't take the ground state's functional, another stands in. Harmonic vibrations give the ions' part. Against measurements, r²SCAN's electronic permittivity was typically 5% off (HSE06's 2%), at worst 31% high or 66% low, and the top frequency 3%. Across 120 crystals, r²SCAN's static permittivity was typically 4% off below 20, and 21% above. Our DFT code gives the electrons' response and force constants. A repeat uses VASP. Our own scripts take slopes where runs give only forces or Berry phases, impose symmetry and sum rules, find the modes, and apply Gonze and Lee's formulas."}, "caution": "Some of these results are doubtful; see the notes after them.", "structure": {"cell": {"a": 3.945}, "sites": [["Li", "4a", 0, 0, 0], ["H", "4b", 0.5, 0.5, 0.5]], "relaxed_in": "r²SCAN+D3", "starting_structure": "a measured one, of the deuterated compound, from the Crystallography Open Database"}, "values": {"electronic_permittivity": 3.95, "static_permittivity": 12.5, "refractive_index": 1.988, "birefringence": 0, "lowest_optical_vibration_at_Γ_in_cm⁻¹": 651, "highest_vibration_at_Γ_without_the_longitudinal_shift_in_cm⁻¹": 651, "highest_vibration_at_Γ_with_the_longitudinal_shift_in_cm⁻¹": 1156}, "notes_on_the_results": {"notes": ["Our DFT code calculated the response to a field and the vibrations at Γ by perturbation theory in r²SCAN+D3, for the relaxed crystal. The k-mesh may be coarse for the vibrations. It wasn't refined further, since a small error in their forces would change the static permittivity by under 4%.", "Electronic permittivity ε∞, with the ions held: 3.95. Well below the gap and above the vibrations, the mean gives a refractive index of 1.988.", "Born charges in e, as means over directions: Li +1.00, H −1.00.", "Static permittivity, with the ions free and the cell held: 12.5. The ions' part comes from the vibration at 651 cm⁻¹, whose kinetic energy is 87% H and 13% Li.", "Optical vibrations at Γ, without the longitudinal shift, in cm⁻¹: 651* (×3). Those marked * are infrared-active. With the field that a long polar wave brings, the highest frequency in any direction is 1156 cm⁻¹."]}, "run_times": {"this_calculation": ["Our DFT code, r²SCAN+D3 DFPT Γ-point phonons, permittivity and Born charges with their ground state (2 atoms, 8×8×8 k-mesh, 12×12×12 k-mesh for the field's response in a reduced basis): 5 s on 4 vCPUs (Intel Xeon)."]}}